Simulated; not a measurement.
{"formula": "YBiCu2O2S2", "space_group": "P4mm", "property": "Raman spectrum", "method": {"name": "harmonic modes at Γ, from force constants, Born charges and Raman tensors by perturbation theory in r²SCAN, with Placzek's formula for a powder's areas at 532 nm and 300 K, off resonance", "program": "The DFT code, with our own scripts for the modes, their symmetries and their areas", "known_error": "In our tests on 40 insulators, half of 110 measured Raman lines were met within 1.4%, and nine in ten within 7%; the line of largest area was the one that is measured strongest in 8 of 10 crystals (whose spectra we took from memory), and no efficiency was set against a measured one."}, "notes": ["Strongest means of largest area. Widths aren't calculated, and a narrow line may stand taller.", "Only a few kinds of bond are examined in naming a mode's motion, so it may also stretch others.", "Copper's filled 3d levels lie too high in r²SCAN, which often makes the gap far too narrow, so the electrons' response may be several times too large.", "The vibrations are calculated without spin–orbit coupling, which can shift them with such heavy atoms.", "Stability away from Γ wasn't calculated.", "The remaining notes are on the crystal's structure and ground state.", "r²SCAN binds monovalent Cu in oxides too weakly against divalent Cu and the metal, by about 0.1 eV for each Cu atom in our test against measurement. So it makes Cu₂O unstable against CuO and Cu, though the real one is stable.", "r²SCAN puts Cu's and Ag's filled d levels too high, so such a compound's gap is typically 0.6 to 1.1 eV too narrow, and can close.", "With spin–orbit coupling a gap in r²SCAN is usually too narrow, so it needn't be nearer the real one than the gap without."], "caution": "Some of these results are doubtful; see the notes after them.", "values": {"lines_allowed_by_symmetry": 14, "strongest_line_cm-1": 88, "strongest_line_percent_of_area": 29, "strongest_line_efficiency_1e-9_per_cm_per_sr": 2900, "total_efficiency_1e-9_per_cm_per_sr": 10000, "lines": [{"frequency_cm-1": 49, "symmetry": "E", "area_percent_of_strongest": null, "kinetic_energy_and_motion": "Cu 59%, Bi 31%"}, {"frequency_cm-1": 88, "symmetry": "B1", "area_percent_of_strongest": 37, "kinetic_energy_and_motion": "Cu 100%"}, {"frequency_cm-1": 88, "symmetry": "E", "area_percent_of_strongest": 100, "kinetic_energy_and_motion": "Cu 80%, S 19%"}, {"frequency_cm-1": 97, "symmetry": "A1", "area_percent_of_strongest": 10, "kinetic_energy_and_motion": "Cu 56%, Bi 26%"}, {"frequency_cm-1": 102, "symmetry": "E", "area_percent_of_strongest": 59, "kinetic_energy_and_motion": "Y 36%, Bi 24%, S 24%"}, {"frequency_cm-1": 141, "symmetry": "E", "area_percent_of_strongest": 11, "kinetic_energy_and_motion": "S 56%, Y 33%"}, {"frequency_cm-1": 179, "symmetry": "A1", "area_percent_of_strongest": 5, "kinetic_energy_and_motion": "S 74%, Cu 19%"}, {"frequency_cm-1": 210, "symmetry": "A1", "area_percent_of_strongest": 2, "kinetic_energy_and_motion": "Y 67%, Bi 27%"}, {"frequency_cm-1": 228, "symmetry": "E", "area_percent_of_strongest": 20, "kinetic_energy_and_motion": "S 81%, Cu 18%"}, {"frequency_cm-1": 291, "symmetry": "A1", "area_percent_of_strongest": 57, "kinetic_energy_and_motion": "S 94%"}, {"frequency_cm-1": 332, "symmetry": "E", "area_percent_of_strongest": 19, "kinetic_energy_and_motion": "O 88%; stretches Bi–O and Y–O"}, {"frequency_cm-1": 372, "symmetry": "B1", "area_percent_of_strongest": 17, "kinetic_energy_and_motion": "O 100%; stretches Bi–O and Y–O"}, {"frequency_cm-1": 478, "symmetry": "A1", "area_percent_of_strongest": 11, "kinetic_energy_and_motion": "O 89%; stretches Bi–O and Y–O"}, {"frequency_cm-1": 499, "symmetry": "E", "area_percent_of_strongest": 2, "kinetic_energy_and_motion": "O 99%; stretches Y–O and Bi–O"}], "optical_modes_by_where_symmetry_allows_them": {"Raman": "2B1", "Raman and infrared": "5A1 + 7E"}, "mean_electronic_permittivity": 8.4}, "structure": {"cell": {"a": 3.826, "c": 8.506}, "sites": [["Y", "1a", 0, 0, 0], ["Bi", "1b", 0.5, 0.5, 0.285], ["Cu", "2c", 0.5, 0, 0.6555], ["O", "2c", 0.5, 0, 0.1411], ["S", "1a", 0, 0, 0.4923], ["S", "1b", 0.5, 0.5, 0.8301]], "relaxed_in": "r²SCAN", "starting_structure": "a calculated one from the Open Quantum Materials Database"}, "ground_state": {"method": "r²SCAN", "program": "dft", "energy_above_hull_meV_per_atom": 25, "magnetic_order": "none"}, "notes_on_the_results": {"notes": ["Its lines under 50 cm⁻¹ aren't counted among the strongest, in the shares or in the efficiencies. They lie close to the laser's own line, and their areas go nearly as the inverse square of an unsure frequency. As calculated, and in percent of the strongest line above 50 cm⁻¹, the area is 27 at 49 cm⁻¹.", "A spectrum might not resolve the strongest and the line at 88.2 cm⁻¹. As one line, they would have an efficiency of 3980 × 10⁻⁹ per cm and steradian, but only vibrations that symmetry makes equal count as one line here.", "For the three strongest lines above 50 cm⁻¹, the sites with at least 15% of the kinetic energy are: Cu (80%) and S1 (19%) in the E line at 88 cm⁻¹; Y (36%), Bi (24%) and S2 (21%) in the E line at 102 cm⁻¹; S1 (47%) and S2 (47%) in the A1 line at 291 cm⁻¹. An element's sites are numbered in the structure's order.", "With a least direct gap of only 1.13 eV in r²SCAN, the Raman strengths are rough, and in our test a gap of 1.2 eV gave ZnO the wrong strongest line. They grow fast as a gap narrows, so any error in the gap shows in them, and a laser of 2.33 eV that is near the real gap, or above it, gives other strengths, by resonance.", "Polar modes are given at their transverse frequencies, with only the Raman area that is scattered within about 15 cm⁻¹ of those. Their longitudinal and oblique waves scatter at other frequencies, up to 556 cm⁻¹, and are left out of the lines, the total and the shares."]}, "run_times": {"this_property": ["r²SCAN DFPT Γ-point phonons, permittivity and Born charges with their ground state (8 atoms, 192 k-points, further k-points of its own for the field's response): 50 s on 16 vCPUs (AMD EPYC).", "r²SCAN DFPT Raman tensors and χ⁽²⁾ with their ground state (8 atoms, 108 k-points, 864-point k-mesh for the density and further k-points of its own for the field's response): 3.5 min on 16 vCPUs (AMD EPYC).", "Together these used 69 vCPU-minutes."]}}